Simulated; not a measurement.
{"material": "TiSi on AlAs(001)", "family": "semiconductors under one contact", "design": {"semiconductor": "AlAs", "face": "(001)", "contact": "TiSi"}, "name": "TiSi on AlAs(001)", "semiconductor": "AlAs", "semiconductor_face": "(001)", "contact": "TiSi", "contact_structure": "FeB type", "contact_space_group": "Pnma", "spin": "none, so any magnetic order is left out", "terminating_element": null, "segregated_element": null, "method": "Periodic cells of alternating semiconductor and contact, each with two interfaces and its own orientation of the contact, which takes the strain. The learned potential PET-MAD chose each cell's endings and arrangement. Our DFT code then relaxed all but the semiconductor's middle in r²SCAN (PAW, 480 eV). A barrier joins r²SCAN's Fermi level to the bulk's HSE06 band edges through the electrostatic potential in that middle, with spin–orbit coupling in the valence edge. It and the interface energy are means of the cell's two interfaces. The interface energy is against the bulk semiconductor and the strained contact, whose strain energy is the learned potential's, at the chemical potentials given, which are in the middle of any range that is left free, and against the pure element for any added atoms. That with no reservoir has each cell at the potentials that favour it least, of those that the two crystals allow. A relaxation has settled once its forces are under 0.12 eV/Å and the next step promises under 0.03 eV, or once they are under 0.35 eV/Å and two steps have gained under 0.03 eV.", "check_against_measurements": {"summary": "The calculated electron barriers were compared with 84 published values, for cleanly laid metals and a few silicides on 16 semiconductors, and their difference between two semiconductors under one contact was 0.42 eV off (root mean square), or 0.38 eV without two partly finished cases. Diamond, SiC, GaN and ZnO were then set aside, as their barriers had been 0.6 to 1.2 eV off in separate checks of changing the contact, and on the other eleven it was 0.30 eV off, against 0.58 eV for predicting none, with barriers that were 0.16 eV too low on average, and nearly 0.4 eV on ZnS, ZnTe and CdTe. The difference between two contacts on one III–V crystal was worse than predicting none, and so was that between two nitrides or other such compounds on Si or Ge. On Ge, counting a later comparison, six of the seven contacts that were calculated under 0.35 eV measure 0.49 to 0.60. The ordered alloys, InAs, GaSb, AlSb, AlP, BP, BAs, BeTe, CdSe, the polar faces of CdS, compound contacts on any of these but Si and Ge, hole barriers, interface energies and the effect of changing the face are unchecked.", "properties": {"electron barrier": {"bar": "missed, with an error in a change of 0.42 eV, against a bar of 0.40 and 1.50 for predicting no change, once two partly finished cases are counted", "least_change_taken_as_resolved": "0.45 eV"}}, "failed": {"a barrier's change between two contacts on one III–V crystal": "an error in a change of 0.22 eV, against a bar of 0.40 and 0.17 for predicting no change", "a barrier's change between two nitrides or other such compounds on Si or Ge": "an error in a change of 0.36 eV, against a bar of 0.40 and 0.26 for predicting no change"}}, "notes": ["with one cell, the barrier is that of the arrangement found, and another search could give a different one", "arsenic's chemical potential is against its layers as r²SCAN relaxed them, which lie much further apart than in grey arsenic", "every interface is clean and at 0 K; the search lets the outer 3 to 4 Å of each crystal mix, which for a reactive metal can take up most or all of the contact, as that may be only 11 Å thick", "the search is short and can miss the lowest arrangement, and the barriers have no image lowering or band bending", "the k-mesh is shifted to leave out the zone's centre, so states at a band's very edge aren't sampled; a negative barrier means that the Fermi level lies in the band, and its size is rough", "VASP supplied the band edges' small steps from the k-mesh to the true extrema, and the spin–orbit shift"], "caution": "Some of these results are doubtful; see the notes after them.", "electron_barrier_eV": 0.52, "hole_barrier_eV": 1.47, "hse06_band_gap_eV": 1.99, "interface_energy_J_per_m2": 0.94, "interface_energy_with_no_reservoir_J_per_m2": 2.05, "values_are": "means over the cells", "cells_without_a_result": 0, "barrier_standard_error_eV": 0.14, "barrier_standard_error_is": "from the 0.14 eV by which such a contact's cells usually scatter", "chemical_potentials_against_the_elements_eV": {"Al": -0.63, "As": -0.63, "Ti": -0.8, "Si": -0.8}, "cells": [{"contact_face": "(011)", "contact_strains_percent": [2.8, -2.5], "area_angstrom2": 80.6, "formula": "Al40As45Si32Ti42", "electron_barrier_eV": 0.52, "hole_barrier_eV": 1.47, "interface_energy_J_per_m2": 0.94, "rough_electron_barriers_at_the_semiconductors_upper_and_lower_faces_from_the_field_in_its_middle_eV": [0.42, 0.63], "k_mesh": [4, 4, 1], "largest_force_eV_per_angstrom": 0.075, "relaxation_settled": true, "thickest_mixed_layer_angstrom": 0.1, "contact_atoms": 74, "contact_atoms_over_3.6_angstrom_from_the_semiconductors": 50, "structure_from_the_learned_potential": {"lattice_angstrom": [[4.014, 8.028, 0.0], [-8.028, 4.014, 0.0], [-1.627, -3.477, 37.951]], "species": ["Ti", "Ti", "Ti", "Ti", "Si", "Si", "Si", "Si", "Si", "Si", "Si", "Si", "Ti", "Ti", "Ti", "Ti", "Ti", "Ti", "Ti", "Ti", "As", "Ti", "As", "As", "As", "As", "Al", "Al", "Al", "Al", "Al", "As", "As", "As", "As", "As", "Al", "Al", "Al", "Al", "Al", "As", "As", "As", "As", "As", "Al", "Al", "Al", "Al", "Al", "As", "As", "As", "As", "As", "Al", "Al", "Al", "Al", "Al", "As", "As", "As", "As", "As", "Al", "Al", "Al", "Al", "Al", "As", "As", "As", "As", "As", "Al", "Al", "Al", "Al", "Al", "As", "As", "As", "As", "As", "Al", "Al", "Al", "Al", "Al", "As", "As", "As", "As", "As", "Al", "Al", "Al", "Al", "Al", "As", "As", "As", "As", "Ti", "As", "Ti", "Ti", "Ti", "Ti", "Ti", "Ti", "Ti", "Ti", "Si", "Si", "Si", "Si", "Si", "Si", "Si", "Si", "Ti", "Ti", "Ti", "Ti", "Ti", "Ti", "Ti", "Ti", "Si", "Si", "Si", "Si", "Si", "Si", "Si", "Si", "Ti", "Ti", "Ti", "Ti", "Ti", "Ti", "Ti", "Ti", "Si", "Si", "Si", "Si", "Si", "Si", "Si", "Si", "Ti", "Ti", "Ti", "Ti"], "cartesian_positions_angstrom": [[1.61, 7.957, -15.62], [-1.746, 7.841, -15.605], [0.278, 1.807, -15.588], [-4.448, 5.905, -15.567], [-4.048, 11.221, -14.873], [1.772, 3.83, -14.864], [-0.193, 9.832, -14.855], [-2.028, 5.192, -14.829], [-0.046, 6.452, -14.321], [-3.942, 8.04, -14.129], [-1.924, 2.094, -14.13], [-6.143, 4.394, -14.058], [2.29, 5.851, -13.409], [-2.362, 9.921, -13.389], [-0.291, 3.975, -13.351], [-3.766, 3.885, -13.352], [-5.663, 6.498, -12.873], [0.493, 8.428, -12.856], [-2.251, 6.67, -12.853], [-0.477, 0.545, -12.811], [0.048, 6.071, -11.553], [-6.068, 4.14, -11.45], [-0.415, 10.182, -11.392], [-4.108, 10.435, -11.368], [0.316, 2.41, -11.266], [-3.897, 5.663, -11.238], [-2.022, 1.758, -10.412], [1.937, 6.08, -9.937], [-1.83, 5.901, -9.877], [-2.254, 9.948, -9.816], [-5.842, 6.209, -9.704], [-1.985, 3.791, -8.7], [1.966, 8.096, -8.581], [-2.021, 7.941, -8.486], [-6.06, 4.036, -8.5], [2.058, 4.17, -8.394], [-3.945, 3.978, -7.179], [-0.066, 3.975, -7.134], [3.941, 8.065, -7.111], [0.018, 8.048, -7.094], [-3.978, 8.035, -6.995], [-0.001, 10.046, -5.692], [-4.007, 5.97, -5.7], [-4.004, 10.077, -5.673], [-0.004, 2.013, -5.677], [-0.014, 6.006, -5.717], [2.007, 6.021, -4.257], [-2.007, 2.007, -4.257], [-2.007, 6.021, -4.257], [-2.007, 10.034, -4.257], [-6.021, 6.021, -4.257], [2.007, 8.028, -2.838], [-2.007, 4.014, -2.838], [-2.007, 8.028, -2.838], [-6.021, 4.014, -2.838], [2.007, 4.014, -2.838], [-4.014, 8.028, -1.419], [4.014, 8.028, -1.419], [0.0, 4.014, -1.419], [0.0, 8.028, -1.419], [-4.014, 4.014, -1.419], [-4.014, 10.034, 0.0], [0.0, 2.007, 0.0], [0.0, 6.021, 0.0], [-4.014, 2.007, 0.0], [-4.014, 6.021, 0.0], [-2.007, 6.021, 1.419], [-2.007, 10.034, 1.419], [-6.021, 6.021, 1.419], [2.007, 6.021, 1.419], [-2.007, 2.007, 1.419], [-2.007, 8.028, 2.838], [-6.021, 4.014, 2.838], [2.007, 4.014, 2.838], [2.007, 8.028, 2.838], [-2.007, 4.014, 2.838], [0.0, 4.014, 4.257], [0.0, 8.028, 4.257], [-4.014, 4.014, 4.257], [-4.014, 8.028, 4.257], [0.0, 0.0, 4.257], [0.033, 6.018, 5.699], [-4.011, 2.003, 5.706], [-4.041, 6.027, 5.684], [-4.023, 10.033, 5.691], [0.004, 2.006, 5.697], [-2.013, 6.034, 7.03], [-2.026, 10.04, 7.091], [-1.99, 1.977, 7.109], [-6.032, 5.988, 7.124], [2.032, 6.07, 7.144], [-2.108, 4.044, 8.453], [-1.889, 8.006, 8.499], [-5.968, 8.029, 8.533], [-6.097, 3.982, 8.557], [2.056, 8.053, 8.636], [-0.096, 4.199, 9.741], [-3.848, 7.918, 9.885], [-4.083, 3.879, 9.909], [0.043, 8.122, 10.03], [-3.993, 12.032, 10.126], [-0.139, 2.326, 11.275], [-4.332, 5.848, 11.327], [0.35, 5.997, 11.402], [-3.971, 9.878, 11.441], [-6.018, 8.017, 11.517], [-4.122, 2.081, 11.624], [-6.377, 5.648, 12.926], [-1.812, 1.486, 12.951], [-3.625, 7.665, 12.948], [-0.424, 7.784, 12.965], [2.281, 6.262, 13.398], [-0.301, 4.304, 13.44], [-2.28, 10.327, 13.441], [-3.694, 4.232, 13.453], [-5.957, 7.781, 14.128], [-0.098, 0.098, 14.197], [-2.103, 6.124, 14.195], [0.032, 9.772, 14.413], [-1.996, 2.979, 14.917], [-5.8, 4.332, 14.939], [0.182, 6.371, 14.943], [-4.035, 9.036, 14.957], [0.412, 2.25, 15.643], [-4.313, 6.375, 15.658], [-1.637, 8.258, 15.689], [1.725, 8.364, 15.698], [-4.23, 3.062, 16.522], [1.757, 5.026, 16.424], [-1.548, 4.966, 16.454], [-3.538, 11.005, 16.479], [-3.87, 8.388, 17.231], [-1.844, 2.353, 17.23], [-0.038, 6.942, 17.237], [-6.057, 4.954, 17.229], [0.12, 3.615, 17.842], [-1.884, 9.643, 17.866], [-3.717, 5.145, 17.86], [2.304, 7.089, 17.856], [0.511, 8.99, 18.677], [-5.525, 6.998, 18.653], [-2.199, 7.075, 18.668], [-0.196, 1.029, 18.665], [-2.157, 3.74, 19.355], [-4.149, 9.746, 19.375], [0.544, 5.656, 19.363], [-5.464, 3.671, 19.366], [-1.77, 9.115, 20.186], [0.24, 3.087, 20.164], [2.072, 7.59, 20.171], [-3.954, 5.639, 20.178], [-5.806, 8.362, 20.794], [-3.814, 2.35, 20.807], [-1.616, 5.792, 20.796], [-3.611, 11.79, 20.8], [-1.425, 1.642, 21.518], [-3.413, 7.699, 21.614], [-0.104, 7.766, 21.566], [-6.134, 5.744, 21.571]]}, "structure_relaxed_in_r2scan": {"lattice_angstrom": [[4.014, 8.028, 0.0], [-8.028, 4.014, 0.0], [-1.61, -3.49, 37.946]], "species": ["Ti", "Ti", "Ti", "Ti", "Si", "Si", "Si", "Si", "Si", "Si", "Si", "Si", "Ti", "Ti", "Ti", "Ti", "Ti", "Ti", "Ti", "Ti", "As", "Ti", "As", "As", "As", "As", "Al", "Al", "Al", "Al", "Al", "As", "As", "As", "As", "As", "Al", "Al", "Al", "Al", "Al", "As", "As", "As", "As", "As", "Al", "Al", "Al", "Al", "Al", "As", "As", "As", "As", "As", "Al", "Al", "Al", "Al", "Al", "As", "As", "As", "As", "As", "Al", "Al", "Al", "Al", "Al", "As", "As", "As", "As", "As", "Al", "Al", "Al", "Al", "Al", "As", "As", "As", "As", "As", "Al", "Al", "Al", "Al", "Al", "As", "As", "As", "As", "As", "Al", "Al", "Al", "Al", "Al", "As", "As", "As", "As", "Ti", "As", "Ti", "Ti", "Ti", "Ti", "Ti", "Ti", "Ti", "Ti", "Si", "Si", "Si", "Si", "Si", "Si", "Si", "Si", "Ti", "Ti", "Ti", "Ti", "Ti", "Ti", "Ti", "Ti", "Si", "Si", "Si", "Si", "Si", "Si", "Si", "Si", "Ti", "Ti", "Ti", "Ti", "Ti", "Ti", "Ti", "Ti", "Si", "Si", "Si", "Si", "Si", "Si", "Si", "Si", "Ti", "Ti", "Ti", "Ti"], "cartesian_positions_angstrom": [[1.614, 7.969, -15.604], [-1.744, 7.868, -15.596], [0.276, 1.836, -15.58], [-4.451, 5.911, -15.57], [-4.056, 11.246, -14.863], [1.78, 3.822, -14.855], [-0.198, 9.83, -14.835], [-2.042, 5.222, -14.821], [-0.052, 6.472, -14.298], [-3.935, 8.041, -14.147], [-1.936, 2.129, -14.13], [-6.154, 4.421, -14.066], [2.3, 5.857, -13.407], [-2.383, 9.946, -13.389], [-0.281, 3.992, -13.349], [-3.762, 3.901, -13.37], [-5.591, 6.525, -12.855], [0.524, 8.449, -12.811], [-2.251, 6.684, -12.822], [-0.489, 0.581, -12.8], [0.059, 6.075, -11.546], [-6.117, 4.142, -11.403], [-0.427, 10.232, -11.416], [-4.125, 10.429, -11.368], [0.329, 2.438, -11.254], [-3.908, 5.65, -11.206], [-2.003, 1.638, -10.492], [1.932, 6.091, -9.915], [-1.834, 5.867, -9.882], [-2.232, 9.929, -9.825], [-5.848, 6.211, -9.692], [-1.975, 3.747, -8.699], [1.964, 8.088, -8.533], [-2.022, 7.924, -8.489], [-6.066, 4.024, -8.486], [2.065, 4.164, -8.376], [-3.937, 3.977, -7.195], [-0.068, 3.973, -7.139], [3.948, 8.054, -7.1], [0.009, 8.043, -7.084], [-3.972, 8.028, -6.994], [-0.003, 10.051, -5.68], [-4.007, 5.964, -5.687], [-4.001, 10.068, -5.654], [-0.003, 2.012, -5.663], [-0.016, 6.001, -5.699], [2.007, 6.021, -4.257], [-2.007, 2.007, -4.257], [-2.007, 6.021, -4.257], [-2.007, 10.034, -4.257], [-6.021, 6.021, -4.257], [2.007, 8.028, -2.838], [-2.007, 4.014, -2.838], [-2.007, 8.028, -2.838], [-6.021, 4.014, -2.838], [2.007, 4.014, -2.838], [-4.014, 8.028, -1.419], [4.014, 8.028, -1.419], [0.0, 4.014, -1.419], [0.0, 8.028, -1.419], [-4.014, 4.014, -1.419], [-4.014, 10.034, 0.0], [0.0, 2.007, 0.0], [0.0, 6.021, 0.0], [-4.014, 2.007, 0.0], [-4.014, 6.021, 0.0], [-2.007, 6.021, 1.419], [-2.007, 10.034, 1.419], [-6.021, 6.021, 1.419], [2.007, 6.021, 1.419], [-2.007, 2.007, 1.419], [-2.007, 8.028, 2.838], [-6.021, 4.014, 2.838], [2.007, 4.014, 2.838], [2.007, 8.028, 2.838], [-2.007, 4.014, 2.838], [0.0, 4.014, 4.257], [0.0, 8.028, 4.257], [-4.014, 4.014, 4.257], [-4.014, 8.028, 4.257], [0.0, 0.0, 4.257], [0.031, 6.018, 5.685], [-4.013, 2.004, 5.689], [-4.041, 6.028, 5.67], [-4.022, 10.032, 5.677], [0.011, 2.008, 5.681], [-2.013, 6.043, 7.035], [-2.024, 10.03, 7.097], [-1.989, 1.987, 7.099], [-6.027, 5.996, 7.133], [2.031, 6.056, 7.146], [-2.107, 4.049, 8.434], [-1.876, 8.005, 8.508], [-5.945, 8.028, 8.533], [-6.105, 3.976, 8.533], [2.06, 8.057, 8.596], [-0.092, 4.198, 9.729], [-3.814, 7.942, 9.92], [-4.088, 3.865, 9.892], [0.084, 8.108, 10.041], [-4.009, 12.026, 10.114], [-0.137, 2.319, 11.248], [-4.362, 5.814, 11.316], [0.347, 5.98, 11.393], [-3.99, 9.907, 11.448], [-6.004, 8.002, 11.472], [-4.12, 2.075, 11.604], [-6.41, 5.649, 12.914], [-1.808, 1.471, 12.942], [-3.639, 7.64, 12.935], [-0.423, 7.791, 12.953], [2.279, 6.267, 13.412], [-0.307, 4.328, 13.456], [-2.282, 10.284, 13.455], [-3.7, 4.226, 13.438], [-5.966, 7.778, 14.141], [-0.09, 0.107, 14.205], [-2.106, 6.127, 14.22], [0.036, 9.764, 14.412], [-1.985, 2.971, 14.911], [-5.813, 4.334, 14.928], [0.177, 6.391, 14.942], [-4.044, 9.022, 14.952], [0.407, 2.261, 15.648], [-4.332, 6.364, 15.643], [-1.657, 8.27, 15.693], [1.73, 8.354, 15.692], [-4.231, 3.06, 16.508], [1.759, 5.028, 16.417], [-1.553, 4.962, 16.456], [-3.546, 11.003, 16.472], [-3.881, 8.388, 17.229], [-1.848, 2.361, 17.231], [-0.038, 6.932, 17.236], [-6.056, 4.942, 17.224], [0.125, 3.617, 17.848], [-1.888, 9.645, 17.865], [-3.719, 5.149, 17.861], [2.306, 7.096, 17.858], [0.497, 8.99, 18.667], [-5.536, 6.997, 18.648], [-2.196, 7.07, 18.662], [-0.193, 1.031, 18.658], [-2.141, 3.75, 19.37], [-4.142, 9.744, 19.382], [0.551, 5.665, 19.378], [-5.455, 3.676, 19.367], [-1.774, 9.114, 20.185], [0.242, 3.088, 20.174], [2.075, 7.596, 20.172], [-3.947, 5.636, 20.18], [-5.792, 8.352, 20.802], [-3.806, 2.348, 20.808], [-1.609, 5.812, 20.806], [-3.605, 11.802, 20.798], [-1.418, 1.648, 21.543], [-3.407, 7.698, 21.627], [-0.096, 7.778, 21.571], [-6.12, 5.745, 21.58]]}}], "notes_on_the_results": {"notes": ["in cell 1 the two interfaces together are rich in the semiconductor's anions, as the search could choose among a face's endings and add atoms; a real contact with fewer to draw on could have another barrier", "the search could add or remove atoms at the chemical potentials given, as if from a reservoir, and the interface energy includes what that gained; had the two crystals been their only source, with pure elements left over, the same cells would give 2.05 J/m², or less if those elements reacted in turn"]}, "run_times": ["structure search with the learned potential PET-MAD, 2 runs (159 to 194 atoms): 811 to 1,266 s each on 16 vCPUs (AMD EPYC, Intel Xeon).", "r²SCAN relaxation in our DFT code (159 atoms): 121 s on 16 vCPUs (AMD EPYC).", "r²SCAN single point in our DFT code (159 atoms): 1,010 s on 16 vCPUs (AMD EPYC)."]}